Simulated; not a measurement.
{"formula": "LaNiGa2", "space_group": "Cmmm", "property": "surface energy and work function", "of": {"face": "(1 3 1)", "termination": "Ni, with Ga at 0.42 Å beneath it as cut"}, "method": {"name": "r²SCAN on a slab", "program": "dft", "known_error": "In our r²SCAN tests, work functions were 0.2 eV too low on average and up to 0.7 (37 faces of 16 crystals), and five elements' mean surface energies within 21% of measurement; compounds' are untested."}, "notes": ["The slab has no spin, so any moment that Ni would take up at the face is left out.", "The surface stress is rough: in our test on one face of a metal, it went from 0.8 to 1.9 N/m with the mesh and the thickness.", "The cut breaks 16.9 La–Ga (3.23 to 3.38 Å), 6.8 La–Ni (3.24 Å), 6.8 Ni–Ga (2.46 Å), 5.1 Ga–Ga (2.55 to 3.00 Å) and 1.7 Ni–Ni (2.50 Å) bonds per nm², for the two new faces together.", "The slab is bare and stoichiometric. A learned potential (PET-OMat) chose its cut and starting positions, from which r²SCAN relaxed it. A reconstruction may have been missed, and no other thickness was tried."], "values": {"surface_energy_J_per_m2": 1.13, "work_function_eV": 3.44, "tensile_surface_stress_averaged_over_directions_N_per_m": 0.5, "outer_atoms_move_out_from_slab_middle_A": {"Ni": -0.56}}, "structure": {"cell": {"a": 4.234, "b": 17.572, "c": 4.246}, "sites": [["La", "4i", 0, 0.3588, 0], ["Ni", "4j", 0, 0.0712, 0.5], ["Ga", "2a", 0, 0, 0], ["Ga", "2c", 0.5, 0, 0.5], ["Ga", "4j", 0, 0.2093, 0.5]], "relaxed_in": "r²SCAN", "starting_structure": "a calculated one from the Materials Project", "slab": {"atoms": 32, "thickness_A": 10.7, "surface_cell": {"a": 6.0, "b": 9.99, "gamma": 98.7}}}, "ground_state": {"method": "r²SCAN", "program": "dft", "energy_above_hull_meV_per_atom": 0, "magnetic_order": "none"}, "run_times": {"this_property": ["The learned potential PET-OMat, first guess at the structure, which DFT may not use (8 atoms): 10 s on 4 vCPUs (AMD EPYC).", "The learned potential PET-OMat, screening and relaxations of candidate slabs, 3 runs (at most 112 atoms): from 39 s (1 face) to 3.2 min (14 faces) on 16 vCPUs (AMD EPYC), summing to 4.6 min.", "r²SCAN relaxation in a fixed cell, 4 runs (cell with vacuum): from 45 s (32 atoms, 49 k-points, 4 steps) to 84 s (48 atoms, 27 k-points, 5 steps) on 16 vCPUs (AMD EPYC), summing to 3.8 min.", "r²SCAN single point, 8 runs: from 23 s (8 atoms, 1,248 k-points) to 91 s (48 atoms, 52 k-points, cell with vacuum) on 16 vCPUs (AMD EPYC), summing to 7.8 min.", "Together these used 4.3 vCPU-hours.", "These runs were for 4 cuts of its faces together."]}}